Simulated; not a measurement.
{"formula": "KMn2O4", "space_group": "P-1", "property": "electric field gradients and quadrupole couplings", "method": {"name": "r²SCAN+U (U = 1.7 eV on Mn)", "program": "dft", "known_error": "In our tests on 74 crystals, none a known magnet or with a U, 83 quadrupole couplings lay typically 10% from the measured ones, but small ones can be far off, and in four salts with nearly degenerate d orbitals Fe's Mössbauer splittings were mostly 1.6 to 3 times too large."}, "notes": ["The gradients are for atoms at rest. Vzz is the tensor's principal value of largest size. A coupling is the size of eQVzz/h, for the isotope's tabulated quadrupole moment Q (Stone, IAEA, INDC(NDS)-0833, 2021). A site's number counts its element's sites in the structure's order.", "The gradients are those of the magnetic state, whose order, uneven filling of the orbitals or slight distortion can give a site a gradient or an asymmetry that the structure's symmetry forbids. Where it makes a site's atoms differ, the largest is given. An NQR line leaves out the hyperfine field of that order, which would split it.", "The remaining notes are on the crystal's structure and ground state.", "In our tests on oxides, the gap in r²SCAN with a U missed measured ones by 0.5 eV on average, and was about as often too wide as too narrow.", "r²SCAN+U can choose the wrong magnetic order, or give one to a crystal that really has none."], "caution": "Some of these results are doubtful; see the notes after them.", "structure": {"cell": {"a": 2.98, "b": 5.064, "c": 6.5, "alpha": 104.96, "beta": 91.25, "gamma": 93.48}, "sites": [["K", "1a", 0, 0, 0], ["Mn", "1f", 0.5, 0, 0.5], ["Mn", "1g", 0, 0.5, 0.5], ["O", "2i", 0.0251, 0.2081, 0.6545], ["O", "2i", 0.4653, 0.7408, 0.6638]], "relaxed_in": "r²SCAN+U (U = 1.7 eV on Mn)", "starting_structure": "a calculated one from the Materials Project"}, "values": {"sites": {"K": {"Vzz_1e21_V_per_m2": -5.68, "asymmetry": 0.4, "isotope": "39K", "quadrupole_coupling_size_MHz": 8.29, "highest_NQR_line_MHz": 4.25}, "Mn1": {"Vzz_1e21_V_per_m2": -4.47, "asymmetry": 0.71, "Vzz_axis": "towards a neighbouring O", "isotope": "55Mn", "quadrupole_coupling_size_MHz": 35.7, "highest_NQR_line_MHz": 9.9}, "Mn2": {"Vzz_1e21_V_per_m2": 3.27, "asymmetry": 0.56, "Vzz_axis": "at 49° to its shortest bond (to O)", "isotope": "55Mn", "quadrupole_coupling_size_MHz": 26.1, "highest_NQR_line_MHz": 7.43}, "O1": {"Vzz_1e21_V_per_m2": -4.34, "asymmetry": 0.91, "isotope": "17O", "quadrupole_coupling_size_MHz": 2.69, "highest_NQR_line_MHz": 0.721}, "O2": {"Vzz_1e21_V_per_m2": -4.33, "asymmetry": 0.89, "isotope": "17O", "quadrupole_coupling_size_MHz": 2.68, "highest_NQR_line_MHz": 0.722}}}, "ground_state": {"method": "r²SCAN+U", "program": "dft", "energy_above_hull_meV_per_atom": 33, "magnetic_order": "antiferromagnetic"}, "notes_on_the_results": {"notes": ["By Löwdin's projections, Mn1's d orbitals hold 4.99 electrons, and dxy + dx²−y² − (dxz + dyz)/2 − dz² is −0.05, with z along the axis of Vzz; Mn2's d orbitals hold 5.06 electrons, and dxy + dx²−y² − (dxz + dyz)/2 − dz² is +0.19, with z along the axis of Vzz. These counts move charge from anions to cations, so they compare only between sites with like neighbours, and to about 0.03 electron. A positive imbalance makes Vzz more positive, but uneven p orbitals, which aren't counted, often outweigh it.", "Where the asymmetry is near 1, Vzz's sign and axis say little.", "The remaining notes are on the crystal's structure and ground state.", "The crystal lies 33 meV per atom above another structure of this formula, one built by analogy with a form of NaFe₂O₄, in space group Pmmn.", "The electrons with a U may settle in several states, and this is the lowest that a search found in this cell."]}, "run_times": {"this_property": ["r²SCAN+U single point with electric field gradients (14 atoms, 240 k-points, spin-polarised): 44 s on 16 vCPUs (Intel Xeon).", "r²SCAN+U single point (14 atoms, 240 k-points, spin-polarised): 69 s on 16 vCPUs (Intel Xeon).", "Together these used 30 vCPU-minutes."]}}